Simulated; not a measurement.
{"formula": "CsCdCo2Cl8", "space_group": "P-1", "property": "electric field gradients and quadrupole couplings", "method": {"name": "r²SCAN+U+rVV10 (U = 2.3 eV on Co)", "program": "dft", "known_error": "In our tests on 74 crystals, none a known magnet or with a U, 83 quadrupole couplings lay typically 10% from the measured ones, but small ones can be far off, and in four salts with nearly degenerate d orbitals Fe's Mössbauer splittings were mostly 1.6 to 3 times too large."}, "notes": ["The gradients are for atoms at rest. Vzz is the tensor's principal value of largest size. A coupling is the size of eQVzz/h, for the isotope's tabulated quadrupole moment Q (Stone, IAEA, INDC(NDS)-0833, 2021). A site's number counts its element's sites in the structure's order.", "The gradients are those of the magnetic state, whose order, uneven filling of the orbitals or slight distortion can give a site a gradient or an asymmetry that the structure's symmetry forbids. Where it makes a site's atoms differ, the largest is given. An NQR line leaves out the hyperfine field of that order, which would split it.", "The remaining notes are on the crystal's structure and ground state.", "In our tests on five chlorides and bromides, the gap in r²SCAN with a U was up to 1.5 eV too narrow.", "r²SCAN+U+rVV10 can choose the wrong magnetic order, or give one to a crystal that really has none."], "caution": "Some of these results are doubtful; see the notes after them.", "values": {"sites": {"Cs": {"Vzz_1e21_V_per_m2": -1.7, "asymmetry": 0.94, "isotope": "133Cs", "quadrupole_coupling_size_MHz": 0.141, "highest_NQR_line_MHz": 0.027}, "Cd": {"Vzz_1e21_V_per_m2": -0.94, "asymmetry": 0.92}, "Co": {"Vzz_1e21_V_per_m2": -6.24, "asymmetry": 0.15, "isotope": "59Co", "quadrupole_coupling_size_MHz": 63.3, "highest_NQR_line_MHz": 13.5}, "Cl1": {"Vzz_1e21_V_per_m2": 10.4, "asymmetry": 0.85, "Vzz_axis": "at 24° to its shortest bond (to Co)", "isotope": "35Cl", "quadrupole_coupling_size_MHz": 20.5, "highest_NQR_line_MHz": 11.4}, "Cl2": {"Vzz_1e21_V_per_m2": 10.0, "asymmetry": 0.78, "Vzz_axis": "at 24° to its shortest bond (to Co)", "isotope": "35Cl", "quadrupole_coupling_size_MHz": 19.8, "highest_NQR_line_MHz": 10.9}, "Cl3": {"Vzz_1e21_V_per_m2": -8.21, "asymmetry": 0.56, "Vzz_axis": "along b", "isotope": "35Cl", "quadrupole_coupling_size_MHz": 16.2, "highest_NQR_line_MHz": 8.53}, "Cl4": {"Vzz_1e21_V_per_m2": 10.1, "asymmetry": 0.52, "Vzz_axis": "at 22° to its shortest bond (to Co)", "isotope": "35Cl", "quadrupole_coupling_size_MHz": 19.9, "highest_NQR_line_MHz": 10.4}}}, "structure": {"cell": {"a": 6.335, "b": 6.343, "c": 9.671, "alpha": 71.46, "beta": 71.5, "gamma": 60.17}, "sites": [["Cs", "1a", 0, 0, 0], ["Cd", "1h", 0.5, 0.5, 0.5], ["Co", "2i", 0.2421, 0.25, 0.257], ["Cl", "2i", 0.1144, 0.4344, 0.6664], ["Cl", "2i", 0.2135, 0.8912, 0.3317], ["Cl", "2i", 0.3108, 0.3418, 0.012], ["Cl", "2i", 0.4361, 0.7866, 0.6699]], "relaxed_in": "r²SCAN+U+rVV10 (U = 2.3 eV on Co)", "starting_structure": "a calculated one from the Alexandria database"}, "ground_state": {"method": "r²SCAN+U+rVV10", "program": "dft", "energy_above_hull_meV_per_atom": 78, "magnetic_order": "antiferromagnetic", "kind_of_order_is_decided_in_this_method": false}, "notes_on_the_results": {"notes": ["By Löwdin's projections, Cl1's p orbital along the axis of Vzz holds 1.77 electrons, and the two across it 1.90 each on average; Cl2's p orbital along the axis of Vzz holds 1.77 electrons, and the two across it 1.90 each on average; Cl4's p orbital along the axis of Vzz holds 1.77 electrons, and the two across it 1.90 each on average. These counts move charge from anions to cations, so they compare only between sites with like neighbours, and to about 0.03 electron. In our tests an imbalance of under 0.2 electron followed the gradient poorly.", "Where the asymmetry is near 1, Vzz's sign and axis say little.", "The remaining notes are on the crystal's structure and ground state.", "The crystal's relaxation began in space group R-3 with 12 atoms in the primitive cell, and didn't keep that symmetry.", "The magnetic order is undecided, since the lowest states are too close to rank with confidence.", "The electrons with a U may settle in several states, and this is the lowest that a search found in this cell."]}, "run_times": {"this_property": ["r²SCAN+U+rVV10 single point with electric field gradients (24 atoms, 350 k-points, spin-polarised): 3.0 min on 32 vCPUs (Intel Xeon).", "r²SCAN+U+rVV10 single point with electric field gradients (24 atoms, 160 k-points, spin-polarised): 4.8 min on 16 vCPUs (Intel Xeon).", "r²SCAN+U+rVV10 single point (24 atoms, 160 k-points, spin-polarised): 3.1 min on 16 vCPUs (Intel Xeon).", "Together these used 3.7 vCPU-hours."]}}